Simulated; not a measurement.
{"formula": "Y6MoO12", "space_group": "R-3", "property": "surface energy and band edges", "of": {"face": "(0 0 0 1)", "termination": "3 O, with 3 O at 0.42 Å and 3 Y at 0.83 Å beneath it as cut"}, "method": {"name": "r²SCAN on a slab, with HSE06 for the band edges that are marked so", "program": "dft", "known_error": "In our tests on ten faces, ionisation energies were on average 0.4 eV off in HSE06 and 0.8 in r²SCAN, and up to 1.1 and 1.7 too low (MgO), and seven faces' affinities 0.3 and 0.4 eV off on average, and up to 0.9 and 1.2; the surface energy is untested."}, "notes": ["The band edges are the crystal's own, and leave out the face's states in the gap.", "The cut breaks 14.6 Y–O (2.29 to 2.38 Å) bonds per nm², for the two new faces together.", "The slab is bare and stoichiometric. A learned potential (PET-OMat) chose its cut and starting positions, from which r²SCAN relaxed it, with its middle held. A reconstruction may have been missed.", "The remaining notes are on the crystal's structure and ground state.", "The gap in r²SCAN is typically 20 to 30% too narrow, by our tests."], "values": {"surface_energy_J_per_m2": 0.86, "ionisation_energy_eV": 6.28, "electron_affinity_eV": 3.65, "ionisation_energy_hse06_eV": 7.01, "electron_affinity_hse06_eV": 3.36, "gap_at_face_eV": 2.45, "filled_surface_states_above_valence_top_eV": 0.18, "tensile_surface_stress_averaged_over_directions_N_per_m": 1.8, "outer_atoms_move_out_from_slab_middle_A": {"O": -0.1}}, "structure": {"cell": {"a": 9.75, "c": 9.326}, "sites": [["Y", "18f", 0.0424, 0.2551, 0.6439], ["Mo", "3a", 0, 0, 0], ["O", "18f", 0.032, 0.2235, 0.4003], ["O", "18f", 0.0382, 0.1828, 0.888]], "relaxed_in": "r²SCAN", "starting_structure": "a calculated one from the Materials Cloud three-dimensional crystals database, as copied in the data set Massive Atomic Diversity", "slab": {"atoms": 114, "thickness_A": 18.7, "surface_cell": {"a": 9.75, "b": 9.75, "gamma": 60.0}}}, "ground_state": {"method": "r²SCAN", "program": "dft", "energy_above_hull_meV_per_atom": 0, "magnetic_order": "none"}, "run_times": {"this_property": ["The learned potential PET-OMat, first guess at the structure, which DFT may not use (19 atoms): 11 s on 4 vCPUs (AMD EPYC).", "The learned potential PET-OMat, screening and relaxations of candidate slabs, 3 runs (at most 128 atoms): from 2.1 min (1 face) to 8.1 min (15 faces) on 16 vCPUs (AMD EPYC), summing to 13 min.", "r²SCAN relaxation in a fixed cell, 6 runs (cell with vacuum): from 64 s (76 atoms, 4 k-points, 6 steps) to 36 min (171 atoms, 3 k-points, 8 steps) on 16 vCPUs, summing to 63 min.", "r²SCAN single point, 9 runs (cell with vacuum): from 14 s (76 atoms, 4 k-points) to 3.3 min (171 atoms, 4 k-points) on 16 vCPUs, summing to 12 min.", "r²SCAN single point, 3 runs (19 atoms): from 9 s (52 k-points) to 22 s (72 k-points) on 4 vCPUs (AMD EPYC), summing to 41 s.", "r²SCAN single point with band energies, 3 runs (cell with vacuum): from 1.7 min (114 atoms, 9 k-points, bands at 6 k-points) to 11 min (171 atoms, 4 k-points, bands at 11 k-points) on 16 vCPUs, summing to 19 min.", "r²SCAN single point with band energies (19 atoms, 54 k-points, bands at 1 k-point): 11 s on 4 vCPUs (Intel Xeon).", "HSE06 single point with band energies (19 atoms, 54 k-points, bands at 4 k-points): 1.7 min on 16 vCPUs (AMD EPYC).", "HSE06 single point, 2 runs (4 k-points, cell with vacuum): 7.0 min (57 atoms) and 11 min (76 atoms) on 16 vCPUs (AMD EPYC).", "HSE06 single point (114 atoms, 2 k-points, cell with vacuum): 17 min on 32 vCPUs (AMD EPYC).", "Together these used 43 vCPU-hours.", "These runs were for 3 cuts of its faces together."]}}